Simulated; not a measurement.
{"formula": "Li2CaIn", "space_group": "Fm-3m", "property": "optical response and colour of a metal", "method": {"name": "r²SCAN", "program": "dft", "known_error": "In our tests on 21 metals, its reflectance near 633 nm missed the measured one by 4 percentage points in the median, but by 19 to 28 in copper, TiN and AuAl₂, and in an earlier test by 38 in VN."}, "notes": ["The spectrum is that of independent particles, without local fields or spin–orbit coupling. The free electrons' damping isn't calculated, but taken as 0.1 eV. The transitions between bands are smeared by 0.1 eV, and their lifetimes, which would smooth peaks and dips, are left out.", "A reflectance is a flat surface's at normal incidence, and the colour is that of its mirror reflection in daylight. They and ε are means over polarisations. The film is free-standing and has that mean ε, and the sunlight is AM1.5G. The sphere is far smaller than the wavelength, and a value for a range is a mean over photon energy. The dip is the lowest clear local minimum from 390 to 750 nm, and its place is only rough.", "The lowest plasmon is taken as the first energy at which ε₁ rises through zero with an ε₂ under 2, or under 5 if that zero is sharp. The strongest peak of energy loss can lie far higher. Over 8 eV ε₁ often grazes zero, so the plasmon can be many eV wide, and another zero could have counted. Its energy hasn't been tested against measurement."], "values": {"unscreened_plasma_energy_of_free_electrons_eV": 4.18, "lowest_plasmon_eV": 10.8, "interband_onset_eV": null, "reflectance_percent": {"450 nm": 44, "550 nm": 46, "633 nm": 46, "650 nm": 45}, "permittivity_at_633_nm": {"ε1": 3.4, "ε2": 15}, "dip_in_reflectance": {"wavelength_nm": 440, "reflectance_percent": 42}, "interband_ε2": {"0.5 eV": 26, "0.75 eV": 9.6, "1 eV": 4.5, "1.25 eV": 5.0, "1.5 eV": 9.6, "2 eV": 15, "3 eV": 12, "5 eV": 4.1}, "colour_CIELAB": {"L*": 74, "a*": -2, "b*": 1, "C*": 2}, "sunlight_absorbed_by_an_opaque_piece_percent": 51, "daylight_through_a_10_nm_film_percent": 30, "absorption_of_a_small_sphere_in_water_um2_per_um3": {"400 to 700 nm": 18, "700 to 1350 nm": 11}, "mean_interband_ε2_from_800_to_2500_nm": 9.0}, "structure": {"cell": {"a": 7.067}, "sites": [["Li", "8c", 0.25, 0.25, 0.25], ["Ca", "4a", 0, 0, 0], ["In", "4b", 0.5, 0.5, 0.5]], "relaxed_in": "r²SCAN", "starting_structure": "a calculated one from the Materials Project"}, "ground_state": {"method": "r²SCAN", "program": "dft", "energy_above_hull_meV_per_atom": 0, "magnetic_order": "none"}, "notes_on_the_results": {"notes": ["The mean ε₁ first rises through zero at 1.20 eV, but with an ε₂ of 5.5 that is too damped to count as a plasmon. The lowest zero that is sharp, or has little loss, is the plasmon at 10.80 eV.", "Up to 8 eV, the mean ε₂ of the transitions between bands has a local peak of 15 at 1.9 eV. It is already over 1 at 0.3 eV, the lowest energy that is looked at, so no onset is given. A clear window, in which it stays under 1 just above the plasmon, is looked for only where the plasmon lies under 5 eV.", "Between 0.5 and 5 eV, a small sphere of it in water absorbs with its most prominent peak at 1.12 eV, where its cross-section for each volume is 23 μm² per μm³ and ε is −3.2 + 5.3i. By 5 eV that cross-section has risen further, to 121. The sphere's plasmon needs ε₁ near −3.5 and a small ε₂."]}, "run_times": {"this_property": ["r²SCAN single point with independent-particle optics (4 atoms, 9×9×9 k-mesh, 46 bands, k·p interpolation between the k-points): 10 s on 4 vCPUs (AMD EPYC)."]}}